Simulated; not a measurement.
{"formula": "Ba2NbMoN5", "space_group": "Cmc2_1", "property": "orbital make-up of the electronic states", "method": {"name": "r²SCAN, with Löwdin's projections of the states", "program": "our DFT code", "known_error": "In our tests on 61 crystals, our DFT code and VASP agreed within 0.05 eV on a centre and 1 point on a share nine times in ten, but another choice of orbitals often changes a share by 10 to 60% of itself, and typically moves a centre by 0.1 eV, or by 0.3 for an early metal's d and 0.7 for a metal's p."}, "notes": ["Our DFT code projects the states on free atoms' orbitals, made orthogonal by Löwdin's method, and our own script averages over energy, so counts and shares are approximate.", "A shell's centre is the mean energy of the middle 80% of its filled states, over all its element's atoms, and its marks are the means around their 10% and 90% points. Its count includes its share of the bonds, so a formally empty shell has one too.", "What a shell has below the lowest energy that is counted, as in the 2s bands of N, O and F, is left out, so its count can be short.", "Energies are from the valence-band top, and states are counted down to −12 eV, or −17 for Ba 5p. A shell may have gaps between its marks, so its centre is a mean and needn't be a level. Weight in a distant band can pull a mark far out, and the centre too.", "The shares of the highest filled and the lowest empty state are means over any states that are degenerate with them. Those within 0.3 eV can differ, since a flatter band nearby can outweigh that state.", "The rest of the states lies in shells that aren't named, such as most elements' outer s, or in no orbital, as between the atoms. Most metals' empty p shells aren't projected on, so their neighbours' counts and shares take in part of that weight.", "The empty d shell of Ba is projected on for the shares, and not for the counts.", "The d shell of Ba is wide enough to take in part of the neighbours' states, so its weight in the filled states can be too high.", "These states are calculated without spin–orbit coupling, which would split Ba 5p.", "The remaining notes are on the crystal's structure and ground state.", "The gap in r²SCAN is typically 20 to 30% too narrow, by our tests."], "values": {"filled_shells": {"Ba 5p": {"electrons_per_atom": 5.9, "centre_eV": -11.64, "lower_mark_eV": -13.5, "upper_mark_eV": -10.2}, "Nb 4d": {"electrons_per_atom": 3.2, "centre_eV": -2.68, "lower_mark_eV": -5.5, "upper_mark_eV": -1.4}, "Mo 4d": {"electrons_per_atom": 3.9, "centre_eV": -3.89, "lower_mark_eV": -4.9, "upper_mark_eV": -2.3}, "N 2p": {"electrons_per_atom": 4.2, "centre_eV": -2.11, "lower_mark_eV": -4.2, "upper_mark_eV": -0.5}}, "shares_within_0.3_eV_of_the_valence_band_top_percent": {"N 2p": 87, "Ba 5d": 7, "Nb 4d": 1, "Mo 4d": 1, "the rest": 4}, "shares_within_0.3_eV_of_the_conduction_band_bottom_percent": {"Mo 4d": 54, "N 2p": 21, "Ba 5d": 12, "Nb 4d": 7, "the rest": 6}, "shares_of_the_highest_filled_state_percent": {"N 2p": 90, "Ba 5d": 5, "Nb 4d": 1, "the rest": 5}, "shares_of_the_lowest_empty_state_percent": {"Mo 4d": 57, "N 2p": 18, "Ba 5d": 15, "Nb 4d": 6, "the rest": 5}}, "structure": {"cell": {"a": 3.371, "b": 15.643, "c": 11.441}, "sites": [["Ba", "4a", 0, 0.1156, 0], ["Ba", "4a", 0, 0.1364, 0.3561], ["Nb", "4a", 0, 0.214, 0.6424], ["Mo", "4a", 0, 0.4422, 0.2334], ["N", "4a", 0, 0.0371, 0.6547], ["N", "4a", 0, 0.2929, 0.0401], ["N", "4a", 0, 0.328, 0.279], ["N", "4a", 0, 0.328, 0.6726], ["N", "4a", 0, 0.4979, 0.3671]], "relaxed_in": "r²SCAN", "starting_structure": "a calculated one from the Alexandria database"}, "ground_state": {"method": "r²SCAN", "program": "our DFT code", "energy_above_hull_meV_per_atom": 40, "magnetic_order": "none"}, "notes_on_the_results": {"notes": ["The highest energy at which Ba 5p holds most of the states is −10.31 eV, and the next band begins 5.35 eV above that."]}, "run_times": {"this_property": ["Our DFT code, r²SCAN single point with density of states, 2 runs (18 atoms, 192 k-points, 1,445-point k-mesh for the density of states): 1.8 to 1.9 min each on 16 vCPUs (AMD EPYC).", "Of these, the runs added for the analysis of the shells (methods run: r²SCAN) used 31 vCPU-minutes.", "Of these, the runs added for the analysis of the band edges (methods run: r²SCAN) used 29 vCPU-minutes.", "A calculation may also rest on runs that weren't added for it."]}}